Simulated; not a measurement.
{"material": "amorphous SiO₂/largely crystalline HfO₂ with an oxide layer of 75% Ga and 25% Y", "family": "dipole layers between amorphous silica and largely crystalline hafnia", "design": {"dopant": "Ga", "codopant": "Y", "share": 25}, "added_cations_1e14_per_cm2": {"Ga": 5.44, "Y": 1.81}, "method": "Learned potentials made this structure. NEP89 quenched the two films, and PET-MAD relaxed them, and then, with every mass set to 25 u, melted the middle of the stack at 5000 K, held it at 3200 K for 4.5 ps, cooled it to 1400 K in 9 ps and then to 100 K, and relaxed it. r²SCAN at 500 eV (PAW, Γ point, dipole correction) then relaxed it for up to 12 steps, towards 0.12 eV/Å. Atoms tagged 0 stayed where the potentials put them, and those tagged 2 moved as one body. The undoped stacks' and crystalline oxides' values were calculated beforehand in the DFT code, with the same PAW files. A threshold shift is the vacuum step of a blank, which is the same stack with a layer of HfO₂, less this stack's.", "check_against_measurements": "This method missed its check: for six elements, differences between mean shifts were 0.32 V off, where 0.25 was allowed and predicting no change gives 0.44. That supports a large change's direction, and not its size. The other quantities are unchecked. No measured shift was compared for Ga. Measured with Y alone, in other stacks: −0.14 V for 0.1 nm of its oxide, and −0.22 V for 0.7 nm (Zheng et al., IEEE Transactions on Electron Devices, 2022).", "limits": "There is no silicon channel, gate metal or fixed charge, and the layer was put at the interface by hand. The potentials have no explicit long-range electrostatics. PET-MAD's energies favour large dipoles more than r²SCAN's do, so it probably exaggerates differences between layers. The slab's free faces can set its gap. The melt's height is fixed by an assumed volume for each oxide, which the added thickness mostly repeats.", "note": "This is one small glass. Its step scatters from glass to glass by 0.6 to 1.2 V, depending on the layer, so only the mean of many is a prediction. A state's shares are as the DFT code divides it among the atoms, and another division would give other shares.", "zero_of_the_shifts": "The blank only adds HfO₂ to HfO₂, which should shift nothing, yet its vacuum step lies 0.26 ± 0.05 V from that of the stack with no layer, for an unknown cause. So the zero of these shifts is unsure by about that much, and those from the blank were mostly more negative than the measured ones. This layer's mean shift is negative from the blank and positive from the stack with no layer, so the calculation doesn't show which way it moves a threshold.", "threshold_shift_of_all_cells_V": {"mean": -0.03, "standard_error": 0.063, "cells": 128, "mean_from_the_stack_with_no_layer": 0.234}, "r2SCAN": {"vacuum_step_hafnia_less_silica_eV": -0.94, "slab_gap_eV": 3.564, "highest_filled_state_shares": {"Si": 0.0, "O": 0.94, "Hf": 0.06, "Y": 0.0, "Ga": 0.0}, "lowest_empty_state_shares": {"Si": 0.0, "O": 0.43, "Hf": 0.56, "Y": 0.0, "Ga": 0.01}, "threshold_shift_V": -0.22, "largest_force_left_eV_per_angstrom": 0.117, "dopants": {"Ga": {"effective_coordination_number": 3.77, "oxygen_bond_angstrom": 1.843, "share_of_its_oxygens_on_Si": 0.24, "share_of_its_oxygens_on_Hf": 0.47}, "Y": {"effective_coordination_number": 5.28, "oxygen_bond_angstrom": 2.268, "share_of_its_oxygens_on_Si": 0.09, "share_of_its_oxygens_on_Hf": 0.82}}, "Si_O_Si_bridges": 45, "oxygens_on_one_Si": 6, "O_O_bonds": 0}, "structure_from_the_learned_potentials": {"cell_angstrom": [10.5, 10.5, 29.0], "elements": "Si Si O O Si O Si O Si Si O O O O O O Si O O Si O O Si O O O O O Si O O O O Si O O Si Si O O Si O Si Si O O Si Si O O O O O O Si O O O O O O O Si O O Si O Si Si O O Si O O O O O O Hf O Hf O O O Hf O O O O O O O Hf O O Hf O O O Hf O Hf Hf Hf Hf O Hf O Hf Hf O Hf O O O O O Hf O O Hf Hf O O Hf Hf O O O O O O O O O Hf Hf O O O Hf O Hf Hf Y O Y Ga Ga O O O O Ga Ga O O O O O O O Ga Ga", "tags": "01010000111000011101111001001111111001100001110001010110001110011110111022211112211121111122122211112122122121122121211221212111121112221121111211111111111111111111", "positions_angstrom": [[4.026, 0.804, 6.168], [7.954, 3.871, 11.956], [7.85, 9.579, 5.322], [7.669, 6.839, 9.805], [6.425, 9.243, 6.08], [7.815, 1.216, 8.536], [9.622, 6.257, 5.998], [5.628, 2.714, 8.816], [4.73, 7.914, 10.787], [2.77, 2.537, 10.63], [1.3, 5.485, 11.81], [0.784, 2.546, 5.478], [5.471, 4.987, 5.529], [0.204, 5.222, 5.297], [9.85, 6.064, 7.616], [5.16, 7.637, 9.234], [6.833, 1.975, 9.654], [1.856, 10.086, 9.739], [6.724, 6.075, 7.59], [6.299, 6.485, 9.049], [10.384, 4.436, 9.79], [3.625, 3.864, 10.277], [0.383, 4.152, 11.314], [9.876, 7.841, 5.651], [8.093, 5.905, 5.488], [4.419, 9.464, 11.048], [2.8, 4.302, 5.417], [1.184, 4.244, 7.49], [7.532, 6.953, 11.421], [6.095, 0.939, 10.654], [1.568, 6.247, 9.236], [2.251, 2.042, 9.191], [7.02, 3.346, 13.148], [4.739, 4.033, 9.106], [5.676, 5.166, 9.741], [3.598, 0.368, 7.702], [8.024, 10.09, 8.446], [1.868, 6.687, 10.776], [1.753, 3.333, 15.308], [4.524, 2.376, 6.012], [1.084, 0.961, 5.781], [5.212, 10.276, 5.696], [9.383, 9.387, 5.892], [8.707, 9.562, 11.508], [9.598, 3.773, 12.213], [3.659, 1.474, 11.419], [1.238, 4.073, 5.878], [2.177, 0.593, 8.491], [4.113, 4.438, 7.669], [5.236, 0.328, 13.194], [6.049, 7.687, 5.681], [3.429, 6.962, 11.121], [2.629, 0.649, 5.3], [8.108, 9.592, 9.973], [4.889, 0.426, 11.631], [6.734, 9.429, 7.682], [9.28, 9.691, 7.497], [1.032, 0.646, 7.368], [7.649, 3.073, 10.56], [1.477, 2.968, 11.519], [1.063, 8.021, 11.096], [10.432, 10.447, 5.199], [4.257, 4.004, 6.112], [7.922, 10.34, 12.655], [8.664, 7.973, 11.916], [1.196, 9.631, 11.178], [10.192, 10.187, 11.315], [0.467, 5.274, 8.51], [1.354, 10.046, 14.099], [5.992, 7.441, 11.688], [1.97, 10.04, 12.555], [6.55, 6.152, 5.995], [5.507, 9.838, 22.989], [7.973, 8.418, 21.646], [2.957, 9.961, 23.102], [1.305, 9.998, 19.244], [6.037, 7.394, 17.12], [0.221, 1.21, 21.071], [0.144, 2.157, 15.667], [10.48, 9.989, 23.145], [9.809, 1.415, 22.792], [3.662, 8.365, 17.371], [9.25, 10.152, 19.111], [9.104, 5.126, 17.278], [9.576, 4.752, 22.659], [0.954, 8.233, 17.202], [1.29, 1.192, 17.219], [8.911, 3.235, 15.426], [6.62, 1.648, 17.74], [0.256, 4.824, 21.012], [3.068, 6.619, 23.03], [7.997, 4.566, 21.475], [5.08, 1.221, 19.062], [0.572, 3.078, 22.939], [8.442, 6.444, 23.12], [6.728, 10.023, 21.419], [8.863, 2.683, 19.382], [9.124, 1.104, 17.004], [5.456, 4.913, 21.045], [2.624, 6.604, 17.679], [5.536, 1.362, 21.183], [5.07, 8.293, 18.857], [4.212, 8.301, 22.54], [1.902, 3.074, 21.413], [7.854, 10.186, 17.551], [2.724, 8.328, 21.126], [1.613, 10.024, 21.496], [1.377, 5.043, 17.491], [4.264, 1.115, 22.793], [10.472, 1.393, 18.902], [1.294, 6.692, 19.35], [9.634, 8.094, 22.697], [0.382, 6.504, 23.001], [3.99, 6.657, 19.286], [2.802, 4.866, 21.185], [8.643, 8.316, 17.427], [5.789, 1.805, 23.801], [5.082, 4.917, 19.025], [0.182, 8.342, 21.068], [8.659, 3.024, 23.501], [6.938, 6.393, 21.603], [0.039, 4.827, 18.89], [8.047, 0.934, 22.071], [1.402, 3.001, 19.431], [4.331, 5.002, 22.694], [7.733, 6.484, 17.907], [6.596, 6.746, 19.555], [3.972, 10.095, 19.126], [7.263, 5.519, 15.353], [3.488, 3.079, 22.864], [4.037, 1.121, 17.146], [5.367, 8.477, 20.914], [4.288, 3.044, 19.16], [5.56, 6.831, 22.977], [2.742, 1.21, 21.272], [1.695, 6.528, 21.432], [8.216, 3.082, 17.557], [6.552, 9.985, 19.193], [6.02, 4.357, 23.481], [6.687, 10.49, 15.72], [2.558, 10.054, 17.381], [6.51, 8.126, 14.233], [10.316, 8.367, 18.912], [6.849, 2.872, 22.561], [2.444, 5.113, 14.283], [0.043, 5.91, 14.771], [2.651, 3.174, 17.428], [6.101, 4.229, 14.444], [6.646, 9.858, 13.874], [10.352, 3.105, 17.588], [9.273, 6.587, 19.296], [2.441, 6.739, 15.564], [5.233, 3.02, 15.469], [5.832, 6.892, 15.261], [0.749, 7.512, 15.427], [2.416, 10.0, 15.34], [0.409, 0.855, 14.268], [3.906, 5.014, 17.371], [4.76, 5.558, 14.422], [0.4, 8.736, 14.204], [6.803, 4.524, 18.112], [7.747, 5.482, 12.009], [9.074, 5.073, 15.331], [5.538, 1.381, 16.009]]}, "structure_after_r2SCAN": {"cell_angstrom": [10.5, 10.5, 29.0], "elements": "Si Si O O Si O Si O Si Si O O O O O O Si O O Si O O Si O O O O O Si O O O O Si O O Si Si O O Si O Si Si O O Si Si O O O O O O Si O O O O O O O Si O O Si O Si Si O O Si O O O O O O Hf O Hf O O O Hf O O O O O O O Hf O O Hf O O O Hf O Hf Hf Hf Hf O Hf O Hf Hf O Hf O O O O O Hf O O Hf Hf O O Hf Hf O O O O O O O O O Hf Hf O O O Hf O Hf Hf Y O Y Ga Ga O O O O Ga Ga O O O O O O O Ga Ga", "tags": "01010000111000011101111001001111111001100001110001010110001110011110111022211112211121111122122211112122122121122121211221212111121112221121111211111111111111111111", "positions_angstrom": [[4.026, 0.804, 6.168], [7.982, 3.9, 11.842], [7.85, 9.579, 5.322], [7.68, 6.834, 9.792], [6.425, 9.243, 6.08], [7.815, 1.216, 8.536], [9.622, 6.257, 5.998], [5.628, 2.714, 8.816], [4.751, 7.968, 10.726], [2.781, 2.533, 10.656], [1.377, 5.484, 11.739], [0.784, 2.546, 5.478], [5.471, 4.987, 5.529], [0.204, 5.222, 5.297], [9.85, 6.064, 7.616], [5.169, 7.647, 9.184], [6.867, 2.015, 9.628], [1.913, 9.964, 9.613], [6.724, 6.075, 7.59], [6.305, 6.486, 9.046], [10.397, 4.446, 9.79], [3.617, 3.858, 10.259], [0.414, 4.166, 11.3], [9.876, 7.841, 5.651], [8.093, 5.905, 5.488], [4.508, 9.53, 10.966], [2.8, 4.302, 5.417], [1.184, 4.244, 7.49], [7.551, 6.987, 11.407], [6.158, 1.028, 10.689], [1.622, 6.221, 9.173], [2.207, 1.998, 9.26], [6.987, 3.295, 12.931], [4.745, 4.035, 9.099], [5.664, 5.176, 9.743], [3.598, 0.368, 7.702], [8.024, 10.09, 8.446], [1.892, 6.698, 10.697], [1.817, 3.328, 14.923], [4.524, 2.376, 6.012], [1.084, 0.961, 5.781], [5.212, 10.276, 5.696], [9.383, 9.387, 5.892], [8.771, 9.576, 11.438], [9.615, 3.807, 12.181], [3.705, 1.52, 11.464], [1.238, 4.073, 5.878], [2.177, 0.593, 8.491], [4.113, 4.438, 7.669], [5.311, 0.302, 13.168], [6.049, 7.687, 5.681], [3.424, 7.056, 11.07], [2.629, 0.649, 5.3], [8.075, 9.573, 9.955], [4.942, 0.469, 11.612], [6.734, 9.429, 7.682], [9.28, 9.691, 7.497], [1.032, 0.646, 7.368], [7.74, 3.151, 10.414], [1.501, 2.987, 11.549], [0.98, 7.963, 10.974], [10.432, 10.447, 5.199], [4.257, 4.004, 6.112], [8.05, 10.415, 12.578], [8.707, 7.997, 11.865], [1.205, 9.56, 11.022], [10.238, 10.195, 11.144], [0.467, 5.274, 8.51], [1.401, 10.011, 13.842], [5.996, 7.461, 11.629], [2.067, 9.953, 12.33], [6.55, 6.152, 5.995], [5.602, 9.824, 22.585], [8.068, 8.404, 21.243], [3.052, 9.947, 22.698], [1.385, 9.979, 18.862], [6.1, 7.385, 16.767], [0.32, 1.211, 20.672], [0.209, 2.172, 15.287], [10.575, 9.975, 22.742], [9.904, 1.401, 22.389], [3.729, 8.347, 16.993], [9.338, 10.155, 18.767], [9.185, 5.119, 16.905], [9.671, 4.738, 22.256], [1.011, 8.194, 16.841], [1.365, 1.178, 16.825], [8.939, 3.213, 15.068], [6.696, 1.673, 17.39], [0.358, 4.804, 20.616], [3.164, 6.605, 22.626], [8.092, 4.552, 21.072], [5.156, 1.207, 18.678], [0.667, 3.064, 22.535], [8.537, 6.43, 22.716], [6.824, 10.009, 21.016], [9.024, 2.776, 18.994], [9.201, 1.103, 16.656], [5.556, 4.881, 20.644], [2.685, 6.592, 17.294], [5.632, 1.348, 20.78], [5.134, 8.273, 18.479], [4.307, 8.287, 22.137], [1.997, 3.06, 21.01], [7.952, 10.178, 17.232], [2.82, 8.314, 20.723], [1.708, 10.01, 21.092], [1.463, 5.012, 17.117], [4.359, 1.101, 22.389], [10.571, 1.396, 18.503], [1.367, 6.689, 18.961], [9.729, 8.079, 22.294], [0.477, 6.49, 22.598], [4.056, 6.637, 18.899], [2.897, 4.852, 20.782], [8.722, 8.307, 17.077], [5.884, 1.791, 23.397], [5.148, 4.902, 18.628], [0.279, 8.316, 20.675], [8.754, 3.01, 23.098], [7.033, 6.379, 21.199], [0.112, 4.777, 18.502], [8.143, 0.92, 21.668], [1.5, 2.98, 19.02], [4.426, 4.988, 22.291], [7.812, 6.468, 17.535], [6.663, 6.738, 19.165], [4.046, 10.079, 18.764], [7.288, 5.469, 15.088], [3.583, 3.065, 22.46], [4.098, 1.083, 16.782], [5.465, 8.458, 20.524], [4.362, 3.035, 18.76], [5.655, 6.817, 22.573], [2.837, 1.196, 20.868], [1.79, 6.514, 21.028], [8.289, 3.072, 17.176], [6.621, 9.99, 18.826], [6.115, 4.343, 23.077], [6.732, 10.453, 15.488], [2.623, 10.032, 17.053], [6.819, 8.056, 14.001], [10.381, 8.331, 18.545], [6.944, 2.858, 22.158], [2.581, 5.089, 13.94], [0.05, 5.902, 14.403], [2.758, 3.152, 17.01], [6.095, 4.212, 14.212], [6.777, 9.802, 13.712], [10.452, 3.097, 17.167], [9.334, 6.561, 18.936], [2.47, 6.736, 15.177], [5.151, 2.992, 15.147], [5.91, 6.883, 14.939], [0.76, 7.47, 15.076], [2.491, 9.945, 15.029], [0.497, 0.846, 13.921], [3.992, 5.018, 16.953], [4.828, 5.592, 14.08], [0.373, 8.763, 13.936], [6.879, 4.508, 17.752], [7.77, 5.508, 11.992], [9.107, 5.048, 14.965], [5.541, 1.334, 15.601]]}, "run_times": ["melt and quench of 2 cells with the learned potential PET-MAD, 64 runs (164 atoms): 2,656 to 9,174 s each on 4 vCPUs (AMD EPYC, Intel Xeon).", "r²SCAN relaxation, 128 runs (164 atoms): 116 to 869 s each on 16 vCPUs (AMD EPYC, Intel Xeon).", "HSE06 single point, 4 runs (164 atoms): 796 to 1,583 s each on 16 vCPUs (Intel Xeon)."]}